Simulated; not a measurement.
{"formula": "BaScO(AsO4)", "space_group": "C2/c", "property": "refractive index and optical absorption", "method": {"name": "r²SCAN by independent particles, moved to HSE06's gap, without excitons, local fields, phonons or spin–orbit coupling", "program": "dft", "known_error": "In our tests on 54 crystals with direct gaps over 1.2 eV, it missed the refractive index measured below the gap by 3% on average, while Abbe numbers were about a quarter too high, and absorption near the edge was often only half the measured."}, "notes": ["Local fields, which are strong in a molecule or a molecular ion, would lower the index most along its bonds, and can halve the birefringence.", "The remaining notes are on the crystal's structure and ground state.", "The gap in r²SCAN is typically 20 to 30% too narrow, by our tests."], "values": {"refractive_index_at_long_wavelengths": 1.82, "electronic_permittivity": 3.32, "refractive_index_at_589_nm": 1.85, "refractive_index_at_589_nm_by_polarisation": {"nearly perpendicular to the bc plane": 1.78, "along b": 1.84, "at 6° from c": 1.92}, "birefringence_at_long_wavelengths": 0.124, "birefringence_at_589_nm": 0.135, "abbe_number": 44, "onset_of_direct_absorption_at_1_per_μm_eV": 5.15, "onset_above_band_gap_eV": 0.36, "onset_of_direct_absorption_at_10_per_μm_eV": 6.34, "direct_absorption_at_589_nm_per_μm": 0, "efficiency_of_an_ideal_solar_cell_0.5_μm_thick_by_direct_absorption_percent": 0.0}, "structure": {"cell": {"a": 7.164, "b": 9.616, "c": 7.427, "beta": 112.84}, "sites": [["Ba", "4e", 0, 0.33, 0.25], ["Sc", "4a", 0, 0, 0], ["As", "4e", 0, 0.6878, 0.25], ["O", "4e", 0, 0.0683, 0.25], ["O", "8f", 0.0953, 0.2106, 0.6187], ["O", "8f", 0.1783, 0.4164, 0.9112]], "relaxed_in": "r²SCAN", "starting_structure": "a calculated one from the Alexandria database"}, "ground_state": {"method": "r²SCAN", "program": "dft", "energy_above_hull_meV_per_atom": 62, "magnetic_order": "none"}, "notes_on_the_results": {"notes": ["Every transition is moved up by 1.20 eV, which makes the least direct gap 4.82 eV, as in HSE06. The band gap in HSE06 is 4.79 eV, and without phonons nothing is absorbed between the two.", "The transition across r²SCAN's least direct gap, at Γ, is weak: its Kane energy 2|p|²/m is 0.05 eV, as a mean over polarisations. The first transition at that point whose mean Kane energy is 1 eV or more lies 1.65 eV higher.", "Direct absorption that is under 1 per μm, but can still matter in a thick piece, begins at the least direct gap of 4.82 eV.", "Some polarisation reaches 1 per μm at 5.01 eV, and at 5.81 eV all of them do, a spread of 0.80 eV. The first polarisation lies along b and the last at 12° from a, 90° apart.", "Up to 12 eV, the mean ε₂, smoothed, has 5 peaks, of which the lowest in energy and the most prominent are 3.4 at 6.8 eV, 3.1 at 7.4 eV, 4.0 at 9.5 eV and 3.7 at 11.3 eV.", "The onsets share the error of HSE06's gap. In our tests on crystals other than halides to which it gave 4 to 6 eV, HSE06 missed 14 measured band gaps by 0.4 eV on average, nearly always too narrow, and 28 edges of absorption by as much, either way."]}, "run_times": {"this_property": ["HSE06 single point with band energies (16 atoms, 24 k-points, bands at 2 k-points): 21 s on 16 vCPUs (AMD EPYC).", "r²SCAN single point with independent-particle optics, 2 runs (16 atoms, 84 k-points): 31 s (1 k-point for the optics, 49 empty bands) and 10 min (70 empty bands) on 4 vCPUs (AMD EPYC).", "Together these used 47 vCPU-minutes."]}}